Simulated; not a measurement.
{"formula": "Hf2MnPd", "space_group": "P4/mmm", "property": "electric field gradients and quadrupole couplings", "method": {"name": "r²SCAN", "program": "our DFT code", "known_error": "In our tests on 74 crystals, 83 quadrupole couplings of various elements lay typically 10% from the measured ones, and within 25% four times in five, though small ones can be far off."}, "notes": ["The gradients are for atoms at rest. Vzz is the tensor's principal value of largest size. A coupling is the size of eQVzz/h, for the isotope's tabulated quadrupole moment Q (Stone, IAEA, INDC(NDS)-0833, 2021).", "Spin–orbit coupling is left out, which can move the gradients at and beside Hf. In our tests it moved some heavy elements' by next to nothing, and Bi's in Bi₂Se₃ by over half.", "The gradient at Pd is what is left of large parts that cancel. In our repeats of gradients over 0.3 × 10²¹ V/m² that passed our other checks, our DFT code's and VASP's sizes differed by over a quarter at 3 of 36 sites of Pd and 12 of 55 of Pt."], "caution": "Some of these results are doubtful; see the notes after them.", "values": {"sites": {"Hf": {"Vzz_1e21_V_per_m2": 2.6, "asymmetry": 0.0, "isotope": "177Hf", "quadrupole_coupling_size_MHz": 212, "highest_NQR_line_MHz": 45.5}, "Mn": {"Vzz_1e21_V_per_m2": 2.33, "asymmetry": 0.0, "Vzz_axis": "along c", "isotope": "55Mn", "quadrupole_coupling_size_MHz": 18.6, "highest_NQR_line_MHz": 5.58}, "Pd": {"Vzz_1e21_V_per_m2": -7.06, "asymmetry": 0.0, "isotope": "105Pd", "quadrupole_coupling_size_MHz": 113, "highest_NQR_line_MHz": 33.8}}}, "structure": {"cell": {"a": 3.207, "c": 6.514}, "sites": [["Hf", "2g", 0, 0, 0.2321], ["Mn", "1c", 0.5, 0.5, 0], ["Pd", "1d", 0.5, 0.5, 0.5]], "relaxed_in": "r²SCAN", "starting_structure": "a calculated one from the Open Quantum Materials Database"}, "ground_state": {"method": "r²SCAN", "program": "our DFT code", "energy_above_hull_meV_per_atom": 49, "magnetic_order": "none"}, "notes_on_the_results": {"notes": ["By Löwdin's projections, Mn's d orbitals hold 6.02 electrons, and dxy + dx²−y² − (dxz + dyz)/2 − dz² is −0.07, with z along the axis of Vzz. These counts move charge from anions to cations, so they compare only between sites with like neighbours, and to about 0.03 electron. A positive imbalance makes Vzz more positive, but uneven p orbitals, which aren't counted, often outweigh it.", "At Hf and Pd, a coarser mesh of k-points may change the gradient by up to a quarter, or by 0.04 × 10²¹ V/m² where it is small."]}, "run_times": {"this_property": ["Our DFT code, r²SCAN single point with electric field gradients (4 atoms, 15,000 k-points): 26 s on 16 vCPUs (AMD EPYC).", "Our DFT code, r²SCAN single point with electric field gradients (4 atoms, 5,776 k-points): 29 s on 4 vCPUs (AMD EPYC).", "Our DFT code, r²SCAN single point (4 atoms, 3,150 k-points): 26 s on 4 vCPUs (AMD EPYC).", "Together these used 11 vCPU-minutes."]}}